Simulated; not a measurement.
{"formula": "Y4MgCu", "space_group": "F-43m", "property": "electric field gradients and quadrupole couplings", "method": {"name": "r²SCAN", "program": "dft", "known_error": "In our tests on 74 crystals, none a known magnet or with a U, 83 quadrupole couplings lay typically 10% from the measured ones, but small ones can be far off, and in four salts with nearly degenerate d orbitals Fe's Mössbauer splittings were mostly 1.6 to 3 times too large."}, "notes": ["The gradients are for atoms at rest. Vzz is the tensor's principal value of largest size. A coupling is the size of eQVzz/h, for the isotope's tabulated quadrupole moment Q (Stone, IAEA, INDC(NDS)-0833, 2021). A site's number counts its element's sites in the structure's order.", "The gradients are those of the magnetic state, whose order, uneven filling of the orbitals or slight distortion can give a site a gradient or an asymmetry that the structure's symmetry forbids. Where it makes a site's atoms differ, the largest is given. An NQR line leaves out the hyperfine field of that order, which would split it."], "caution": "Some of these results are doubtful; see the notes after them.", "values": {"sites": {"Y1": {"Vzz_1e21_V_per_m2": -0.23, "asymmetry": 0.0}, "Y2": {"Vzz_1e21_V_per_m2": -0.83, "asymmetry": 0.34}, "Y3": {"Vzz_1e21_V_per_m2": -4.14, "asymmetry": 0.33}, "Mg": {"Vzz_1e21_V_per_m2": -0.01}, "Cu": {"Vzz_1e21_V_per_m2": 8.15, "asymmetry": 0.0, "Vzz_axis": "along ⟨111⟩", "isotope": "63Cu", "quadrupole_coupling_size_MHz": 43.4, "highest_NQR_line_MHz": 21.7}}}, "structure": {"cell": {"a": 13.852}, "sites": [["Y", "16e", 0.099, 0.099, 0.099], ["Y", "24f", 0.3149, 0, 0], ["Y", "24g", 0.5623, 0.25, 0.25], ["Mg", "16e", 0.3289, 0.3289, 0.3289], ["Cu", "16e", 0.8932, 0.8932, 0.8932]], "relaxed_in": "r²SCAN", "starting_structure": "a calculated one from the Alexandria database"}, "ground_state": {"method": "r²SCAN", "program": "dft", "energy_above_hull_meV_per_atom": 7, "magnetic_order": "ferromagnetic"}, "notes_on_the_results": {"notes": ["Among the atoms of Cu, Vzz lies along 4 different directions.", "By Löwdin's projections, Cu's d orbitals hold 9.66 electrons, and dxy + dx²−y² − (dxz + dyz)/2 − dz² is +0.01, with z along the axis of Vzz. These counts move charge from anions to cations, so they compare only between sites with like neighbours, and to about 0.03 electron. A positive imbalance makes Vzz more positive, but uneven p orbitals, which aren't counted, often outweigh it.", "At Y1, Y2, Y3 and Mg, a coarser mesh of k-points may change the gradient by up to a quarter, or by 0.04 × 10²¹ V/m² where it is small.", "At Mg the asymmetry comes out as 0.00, and 25Mg's coupling and highest NQR line as 0.028 and 0.008 MHz. Only Vzz is given as a value, and it shows only that the gradient is near zero, since in a metal so small a one may be mostly the k-mesh's noise.", "The remaining notes are on the crystal's structure and ground state.", "DFT often gives a metal weak moments that the real one lacks, so this one's may not be real."]}, "run_times": {"this_property": ["r²SCAN single point with electric field gradients, 2 runs (24 atoms, spin-polarised): 2.4 min (7×7×7 k-mesh) and 10 min (5×5×5 k-mesh) on 16 vCPUs.", "r²SCAN single point (24 atoms, 5×5×5 k-mesh, spin-polarised): 3.6 min on 16 vCPUs (AMD EPYC).", "Together these used 4.3 vCPU-hours."]}}